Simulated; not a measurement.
{"formula": "K2CuF4", "space_group": "Cmce", "property": "surface energy and band edges", "of": {"face": "(0 0 1)", "termination": "F, with K2CuF2 at 1.34 Å beneath it as cut"}, "method": {"name": "r²SCAN on a slab, with HSE06 for the band edges that are marked so", "program": "dft", "known_error": "Magnets with a gap are untested, and on ten faces of other crystals ionisation energies were on average 0.8 eV too low in r²SCAN and 0.4 eV off in HSE06, and up to 1.7 and 1.1 too low."}, "notes": ["The slab was started in the crystal's magnetic order, and no other was tried at the face.", "The moments are sizes, for each element's outermost atoms, however deep those lie. Each is within a sphere whose radius is about 0.4 of its atom's shortest bond, so a change in that bond at the face changes the value by that alone.", "The cut breaks 21.6 K–F (2.74 to 2.92 Å) and 5.4 Cu–F (2.23 Å) bonds per nm², for the two new faces together.", "The slab's atoms weren't shaken in DFT, so any distortion that orders the orbitals at the face may have been missed. In our tests with a U on six faces whose ions have a choice of orbitals, shaking lowered two surface energies, by 12 and 23%.", "The slab is bare and stoichiometric. A learned potential (PET-OMat) chose its cut and starting positions, from which r²SCAN relaxed it, with its middle held. A reconstruction may have been missed.", "The remaining notes are on the crystal's structure and ground state.", "r²SCAN can choose the wrong magnetic order, or give one to a crystal that really has none."], "caution": "The crystal's structure or ground state is in some doubt; see the notes after the results.", "structure": {"cell": {"a": 12.695, "b": 5.835, "c": 5.835}, "sites": [["K", "8d", 0.3584, 0, 0], ["Cu", "4a", 0, 0, 0], ["F", "8d", 0.1531, 0, 0], ["F", "8f", 0, 0.2304, 0.2304]], "relaxed_in": "r²SCAN", "starting_structure": "a measured one from the Crystallography Open Database", "slab": {"atoms": 42, "thickness_A": 17.5, "surface_cell": {"a": 5.84, "b": 6.99, "gamma": 114.7}}}, "values": {"surface_energy_J_per_m2": 0.31, "ionisation_energy_eV": 5.68, "electron_affinity_eV": 4.27, "ionisation_energy_hse06_eV": 7.49, "electron_affinity_hse06_eV": 2.84, "gap_at_face_eV": 1.41, "tensile_surface_stress_averaged_over_directions_N_per_m": 0.2, "outer_atoms_move_out_from_slab_middle_A": {"F": -0.17}, "moment_within_spheres_of_topmost_atoms_μB": {"Cu": 0.75}, "their_moment_within_spheres_in_the_crystal_μB": {"Cu": 0.76}}, "ground_state": {"method": "r²SCAN", "program": "dft", "energy_above_hull_meV_per_atom": 0, "magnetic_order": "ferromagnetic", "kind_of_order_is_decided_in_this_method": false}, "notes_on_the_results": {"notes": ["The remaining notes are on the crystal's structure and ground state.", "The magnetic order is undecided, since the lowest states are too close to rank with confidence.", "Without a U, the gap in r²SCAN of a compound with moments on an open d shell can be several times too narrow."]}, "run_times": {"this_property": ["The learned potential PET-OMat, first guess at the structure, which DFT may not use (14 atoms): 9 s on 4 vCPUs (Intel Xeon).", "The learned potential PET-OMat, screening and relaxations of candidate slabs, 4 runs: from 56 s (at most 96 atoms, 1 face) to 4.1 min (at most 96 atoms, 13 faces) on 16 vCPUs (AMD EPYC), summing to 9.6 min.", "r²SCAN relaxation in a fixed cell, 6 runs (9 k-points, spin-polarised, cell with vacuum): from 16 s (28 atoms, 3 steps) to 55 s (28 atoms, 5 steps) on 16 vCPUs, summing to 3.0 min.", "r²SCAN single point, 6 runs (spin-polarised, cell with vacuum): from 16 s (28 atoms, 16 k-points) to 43 s (42 atoms, 12 k-points) on 16 vCPUs (AMD EPYC), summing to 2.9 min.", "r²SCAN single point, 6 runs (spin-polarised): from 9 s (14 atoms, 4×4×4 k-mesh) to 50 s (28 atoms, 9 k-points, cell with vacuum) on 4 vCPUs, summing to 2.7 min.", "r²SCAN single point with band energies, 3 runs (42 atoms, spin-polarised, cell with vacuum): from 46 s (16 k-points, bands at 28 k-points) to 1.8 min (16 k-points, bands at 26 k-points) on 16 vCPUs (AMD EPYC), summing to 4.2 min.", "r²SCAN single point with band energies (14 atoms, 36 k-points, bands at 1 k-point, spin-polarised): 11 s on 4 vCPUs (Intel Xeon).", "HSE06 single point with band energies (14 atoms, 36 k-points, bands at 5 k-points, spin-polarised): 26 s on 16 vCPUs (AMD EPYC).", "HSE06 single point, 3 runs (28 atoms, spin-polarised, cell with vacuum): from 73 s (6 k-points) to 82 s (9 k-points) on 16 vCPUs (AMD EPYC), summing to 3.9 min.", "Together these used 6.6 vCPU-hours.", "These runs were for 3 cuts of its faces together."]}}